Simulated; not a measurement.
{"formula": "K4Pa3ZrTe8", "space_group": "R-3m", "property": "orbital make-up of the electronic states", "method": {"name": "r²SCAN+rVV10, with Löwdin's projections of the states", "program": "our DFT code", "known_error": "In our tests on 61 crystals, our DFT code and VASP agreed within 0.05 eV on a centre and 1 point on a share nine times in ten, but another choice of orbitals often changes a share by 10 to 60% of itself, and typically moves a centre by 0.1 eV, or by 0.3 for an early metal's d and 0.7 for a metal's p."}, "notes": ["Our DFT code projects the states on free atoms' orbitals, made orthogonal by Löwdin's method, and our own script averages over energy, so counts and shares are approximate.", "A shell's centre is the mean energy of the middle 80% of its filled states, over all its element's atoms, and its marks are the means around their 10% and 90% points. Its count includes its share of the bonds, so a formally empty shell has one too.", "Energies are from the Fermi level, and states are counted down to −12 eV, or −17 for K 3p, Pa 6d, Zr 4d, Te 5s and Te 5p. A shell may have gaps between its marks, so its centre is a mean and needn't be a level. Weight in a distant band can pull a mark far out, and the centre too.", "In reality the 5f states of Pa are much changed by spin–orbit coupling and by correlation, which are left out, so their figures are only a rough guide.", "Densities of states are of both spins, and are converged to about 5%, except beside narrow peaks and in dips. Those at the Fermi level are averaged over about 0.1 eV, so beside a steep edge they take in its tail.", "The empty d shell of K isn't projected on, though those of Ca, Sr and Ba are. So the other atoms' figures take in part of that weight, and can read up to about a fifth higher than they would beside one of those three.", "The rest of the states lies in shells that aren't named, such as most elements' outer s, or in no orbital, as between the atoms. Most metals' empty p shells aren't projected on, so their neighbours' counts and shares take in part of that weight.", "The d shell of Pa is wide enough to take in part of the neighbours' states, so its weight in the filled states and at the Fermi level can be too high.", "These states are calculated without spin–orbit coupling, which would split Te 5p.", "The remaining notes are on the crystal's structure and ground state.", "Few compounds of Pa have been made, so a missing competing phase is likelier than usual.", "A partly filled 5f shell has several states in r²SCAN, and a calculation can end in one that is up to 0.1 eV per atom above the lowest, with another gap and another ranking of the magnetic orders. In our tests, r²SCAN's volumes for metals with moments on uranium, plutonium or americium ran from 6% too small to 15% too large.", "The ground state's moments on protactinium are the spins alone, without the orbital moments that spin–orbit coupling brings. The real moments on protactinium, and their order, may be quite different, and in many such metals they vanish.", "DFT can miss strong correlation in the 5f bands of protactinium, so the real states at the Fermi level may be quite different.", "r²SCAN+rVV10 can give a metal moments that are too large, or that the real one lacks, and can choose the wrong order."], "caution": "The crystal's structure or ground state is in some doubt; see the notes after the results.", "values": {"filled_shells": {"K 3p": {"electrons_per_atom": 6.0, "centre_eV": -15.3, "lower_mark_eV": -15.5, "upper_mark_eV": -15.2}, "Pa 6d": {"electrons_per_atom": 2.6, "centre_eV": null, "lower_mark_eV": null, "upper_mark_eV": -0.6}, "Pa 5f": {"electrons_per_atom": 1.9, "centre_eV": -0.73, "lower_mark_eV": -3.0, "upper_mark_eV": -0.1}, "Zr 4d": {"electrons_per_atom": 3.0, "centre_eV": -2.32, "lower_mark_eV": null, "upper_mark_eV": -0.2}, "Te 5s": {"electrons_per_atom": 1.7, "centre_eV": -11.61, "lower_mark_eV": -12.0, "upper_mark_eV": -10.9}, "Te 5p": {"electrons_per_atom": 4.6, "centre_eV": -3.27, "lower_mark_eV": -4.4, "upper_mark_eV": -2.3}}, "states_at_the_fermi_level_per_eV_per_atom": 0.49, "mean_states_per_eV_per_atom_in_ranges_from_the_fermi_level": {"−1.5 to 0 eV": 0.29, "−0.3 to 0 eV": 0.92, "0 to 0.3 eV": 0.41, "0 to 1.5 eV": 1.14}, "shares_at_the_fermi_level_percent": {"Pa 5f": 50, "Zr 4d": 21, "Pa 6d": 20, "Te 5p": 5, "the rest": 4}, "states_at_the_fermi_level_per_eV_per_atom_of_its_element": {"Pa 6d": 0.52, "Pa 5f": 1.31, "Zr 4d": 1.64, "Te 5s": 0.003, "Te 5p": 0.047}}, "structure": {"cell": {"a": 8.716, "c": 25.032}, "sites": [["K", "3a", 0, 0, 0], ["K", "9e", 0.5, 0, 0], ["Pa", "9d", 0.5, 0, 0.5], ["Zr", "3b", 0, 0, 0.5], ["Te", "6c", 0, 0, 0.2408], ["Te", "18h", 0.1611, 0.8389, 0.5716]], "relaxed_in": "r²SCAN+rVV10", "starting_structure": "a calculated one from the Alexandria database"}, "ground_state": {"method": "r²SCAN+rVV10", "program": "our DFT code", "energy_above_hull_meV_per_atom": 38, "magnetic_order": "antiferromagnetic", "kind_of_order_is_decided_in_this_method": false}, "notes_on_the_results": {"notes": ["Part of Pa 6d lies far down, among the s bands, which pull its lower mark down to −10.6 eV, and can pull its centre too, which comes out at −3.87 eV, so neither is given as a value.", "Part of Zr 4d lies far down, among the s bands, which pull its lower mark down to −6.1 eV, so that isn't given as a value.", "Within 1.5 eV of the Fermi level the density of states, per eV and atom and averaged over about 0.1 eV, is highest (3.35) at the upper end of that range. Unaveraged, it is under 0.002, as in a gap or a very light band, from about −1.73 to −0.68 eV.", "The remaining notes are on the crystal's structure and ground state.", "The magnetic order is undecided, since the lowest states are too close to rank with confidence.", "The Zr ions lie on a symmetry axis and, by a rough count from the net moment, may have their d level partly filled. Uniform strains that split it led to no clearly lower state, but no run started from a Jahn–Teller distortion that alternates from ion to ion. So r²SCAN+rVV10 could have missed a gap that needs such a distortion, or an order of the orbitals or charges."]}, "run_times": {"this_property": ["Our DFT code, r²SCAN+rVV10 single point with density of states (32 atoms, 5×5×5 k-mesh, 9×9×9 k-mesh for the density of states, spin-polarised): 8.7 min on 16 vCPUs (AMD EPYC)."]}}